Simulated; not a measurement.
{"formula": "Ru2Si3", "space_group": "Pbcn", "property": "point defect", "of": {"defect": "interstitial H"}, "method": {"name": "HSE06 supercell at one k-point, with the atoms relaxed from where r²SCAN left them after a search in PBEsol, and corrected for its size, with r²SCAN's changes of energy in a larger supercell of 160 atoms", "program": "VASP 6.6.1, with our DFT code for the band gap and the permittivities, and pydefect 0.10.1 for the correction", "known_error": "Hydrogen's levels were 0.09 eV from measured ones on average in eight semiconductors; those tests had no larger supercell and no relaxation in the hybrid."}, "notes": ["Charges from +1 to −1 were calculated, in a supercell of 80 atoms whose images lie 10.5 Å apart. There, at one mean-value k-point, away from Γ, VASP relaxed 40 defect structures with PBEsol, and then, with r²SCAN, the best at each charge that the defect held. A relaxation stops, often at its first step in the second functional, once it is predicted to gain under 4 meV more in the first or 8 meV in the second, and that gain is counted. One that runs out of steps may have up to 50 meV left. The size correction (after Kumagai and Oba) uses a static permittivity of 45 to 81 by axis.", "This method can miss carriers that trap themselves on low-spin Co in its oxides, so it may miss one on Ru here, and a shallow level may in truth be deep.", "Only its likeliest places were calculated, so a lower one may have been missed. Only the nearest neighbours are listed, so longer bonds may be left out.", "A shallow level's depth isn't the hybrid's own, since the model takes its mass and permittivity from the study in r²SCAN.", "The remaining notes are on the crystal's structure and ground state.", "In an intermetallic compound, boride, carbide or silicide of a transition metal, the gap in r²SCAN can be too wide as well as too narrow."], "caution": "Some of these results are doubtful; see the notes after them.", "values": {"host_band_gap_eV": 1.09, "stable_charges": [1, 0], "transition_levels": [{"charges": "+1/0", "above_valence_band_eV": 1.09, "below_conduction_band_eV": 0.0, "kind": "shallow donor"}]}, "structure": {"cell": {"a": 11.084, "b": 8.946, "c": 5.536}, "sites": [["Ru", "4c", 0, 0.0399, 0.25], ["Ru", "4c", 0, 0.5761, 0.25], ["Ru", "8d", 0.2456, 0.1877, 0.2372], ["Si", "8d", 0.0739, 0.2062, 0.9428], ["Si", "8d", 0.1328, 0.3972, 0.3964], ["Si", "8d", 0.1792, 0.0631, 0.5869]], "relaxed_in": "r²SCAN", "starting_structure": "a calculated one from the Materials Project"}, "ground_state": {"method": "r²SCAN", "program": "our DFT code", "energy_above_hull_meV_per_atom": 0, "magnetic_order": "none"}, "notes_on_the_results": {"notes": ["VASP then relaxed the perfect cell and three of the defect's structures in HSE06, on the same lattice. The perfect cell's atoms moved by up to 0.02 Å, which gained 0.05 eV, and the defect's structures were given the same moves beforehand. The valence-band top is the perfect cell's highest level, moved by r²SCAN's step from its k-point to the true top, and the gap of 1.1 eV is HSE06's by our DFT code.", "With r²SCAN, VASP also relaxed the states that are stable or nearly so in a larger supercell, of 160 atoms whose images lie 14.2 Å apart, and corrected them likewise. That changed their energies by +0.01 eV at +1. HSE06 wasn't run in that cell, and its energies at those charges are given the same changes.", "As the Fermi level rises through the gap, the defect's charge goes from +1 to 0. (+1/0) is shallow: no deeper state of its electron was found, and a hydrogen-like model with a calculated band mass of 1.2 free-electron masses binds it by under 0.01 eV. No negative state was found to be stable in the gap (though the crossing (+1/−1) lies only 0.21 eV inside the conduction band).", "Counting from the valence-band top, the study from r²SCAN's energies, in the same gap, has (+1/0) shallow, under 0.01 eV from the conduction-band bottom by a hydrogen-like model.", "At a charge of +1, it has 2 Ru at 1.78 Å and 1 Si at 2.01 Å.", "At a charge of −1 it can rearrange, but the best such structure that was found misses being stable by 0.42 eV where it comes nearest: it has 2 Ru at 1.79 to 1.84 Å and 2 Si at 2.02 to 2.07 Å.", "In HSE06 some of the charge is in a band at a charge of 0, so that state is left out.", "The defect's own relaxation in HSE06 gained 0.01 eV at +1 and 0.09 eV at −1.", "From H₂ gas at 1000 K and 1 bar, whatever else that would form, H⁺ costs 0.68 eV with the Fermi level at the valence-band top.", "These further numbers aren't settled. A state at a charge of 0 isn't counted, since some of the charge is in a band. If it is counted, then by HSE06's own states, at +1, 0 and −1, (+1/0) lies 0.22 eV inside the conduction band. The energy of so spread an electron depends on the cell. At its one k-point, the perfect crystal's lowest empty level lies 0.43 eV above the conduction-band bottom, and the electron gains up to 0.12 eV by exchange with itself.", "The remaining notes are on the crystal's structure and ground state.", "Learned potentials relaxed some other structures of this formula and put them higher, and DFT didn't calculate them, so one may still be lower."]}, "run_times": {"this_property": ["Our DFT code, r²SCAN single point (40 atoms, 16 k-points): 28 s on 4 vCPUs (AMD EPYC).", "Our DFT code, HSE06 single point with band energies (40 atoms, 45 k-points, bands at 4 k-points): 5.8 min on 32 vCPUs (AMD EPYC).", "Our DFT code, r²SCAN single point with band energies (40 atoms, 32 k-points, bands at 4 k-points): 14 s on 16 vCPUs (AMD EPYC).", "Our DFT code, r²SCAN DFPT Γ-point phonons, permittivity and Born charges with their ground state (40 atoms, 90 k-points, further k-points of its own for the field's response): 9.1 min on 16 vCPUs (AMD EPYC).", "pydefect, finite-size charge corrections, 43 runs: 2 to 3 s each on 4 vCPUs, summing to 97 s.", "Its runs, timed or not, include those on the perfect crystal, and the semilocal search for the defect's structures."]}}